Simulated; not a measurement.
{"formula": "K2CO3", "space_group": "C2/c", "property": "electronic permittivity and Born charges", "method": {"name": "HSE06 perturbation theory, with the ions held, on the structure from r²SCAN", "program": "dft", "known_error": "In our tests of HSE06 on 19 crystals without moments, the electronic permittivity was typically 2% from the measured one, and at worst 35% too low."}, "notes": ["The indices and the reflectance, at normal incidence, hold well below the gap and above the vibrations, and the polarisability is by Clausius and Mossotti's relation. A single permittivity is a mean over directions, and the single index and the reflectance follow from the mean electronic permittivity. The principal indices are listed lowest first, and the birefringence is their spread.", "Tensors have x along a and y in the plane of a and b, and a Born tensor is that of the atom at its site's listed position, with a row for each direction of the field. An element's sites are numbered in the structure's order.", "The structure's stability wasn't tested in HSE06.", "The remaining notes are on the crystal's structure and ground state.", "The gap in r²SCAN is typically 20 to 30% too narrow, by our tests."], "structure": {"cell": {"a": 5.592, "b": 10.033, "c": 6.752, "beta": 100.83}, "sites": [["K", "4a", 0, 0, 0], ["K", "4e", 0, 0.3344, 0.25], ["C", "4e", 0, 0.6681, 0.25], ["O", "4e", 0, 0.7969, 0.25], ["O", "8f", 0.1719, 0.3959, 0.6872]], "relaxed_in": "r²SCAN", "starting_structure": "a calculated one from the Materials Project"}, "values": {"electronic_permittivity": 2.24, "refractive_index": 1.5, "principal_refractive_indices": [1.418, 1.534, 1.536], "birefringence": 0.118, "reflectance_below_the_gap": 0.04, "electronic_polarisability_Å3_per_formula_unit": 6.5, "electronic_permittivity_tensor": [[2.32, 0, -0.11], [0, 2.35, 0], [-0.11, 0, 2.05]], "born_charges_e": [{"site": "K1", "mean": 1.24, "tensor": [[1.27, -0.04, -0.02], [-0.03, 1.26, -0.02], [-0.06, 0.01, 1.19]]}, {"site": "K2", "mean": 1.16, "tensor": [[1.18, 0, 0], [0, 1.16, 0], [0.03, 0, 1.13]]}, {"site": "C", "mean": 2.07, "tensor": [[2.65, 0, -0.98], [0, 3.0, 0], [-0.94, 0, 0.56]]}, {"site": "O1", "mean": -1.49, "tensor": [[-1.14, 0, 0.11], [0, -2.49, 0], [0.11, 0, -0.85]]}, {"site": "O2", "mean": -1.49, "tensor": [[-1.98, -0.54, 0.45], [-0.54, -1.47, 0.2], [0.43, 0.19, -1.01]]}]}, "measured": ["Measured on K2CO3 (phase not stated): refractive index 1.531 (anisotropic crystal).", "Measured on K2CO3 (monoclinic): refractive index 1.426 (at 589 nm, lower of two listed indices).", "Measured on K2CO3 (monoclinic): refractive index 1.531 (at 589 nm, single value listed)."], "ground_state": {"method": "r²SCAN", "program": "dft", "energy_above_hull_meV_per_atom": 0, "magnetic_order": "none"}, "run_times": {"this_property": ["HSE06 single point (12 atoms, 18 k-points): 10 s on 16 vCPUs (AMD EPYC).", "HSE06 DFPT permittivity and Born charges with their ground state (12 atoms, 18 k-points, further k-points of its own for the field's response): 33 s on 16 vCPUs (AMD EPYC).", "Together these used 11 vCPU-minutes."]}}